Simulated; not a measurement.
{"formula": "SrCu4Ag8", "space_group": "I4/mmm", "property": "Bader charges", "method": {"name": "r²SCAN, with Bader's analysis of the density", "program": "our DFT code", "known_error": "In our tests on over 100 crystals, our DFT code's and VASP's mean charges of an element differed by 0.01 e in the median, and by about 0.3 e at most, in perchlorates, where our DFT code's match a calculation with all the electrons."}, "notes": ["Sites are numbered by element in the order of the structure's list, and are given only where an element's atoms differ by 0.05 e or more.", "A Bader charge is not an oxidation state: in a salt it's usually smaller, and in an alloy it also counts how the atoms share the space.", "Our own script averages the atoms' charges, and gives any maximum of the density on a bond between two like atoms of a non-metal or metalloid to those atoms.", "Electrons between the atoms, as in an electride, count as an atom's unless the density has a maximum there."], "values": {"mean_charges_e": {"Sr": 1.41, "Cu": -0.01, "Ag": -0.17}, "charges_of_unlike_sites_e": {"Ag1": -0.1, "Ag2": -0.24}, "mean_basin_volumes_Å3": {"Sr": 17.8, "Cu": 13.7, "Ag": 18.5}}, "structure": {"cell": {"a": 9.251, "c": 5.167}, "sites": [["Sr", "2a", 0, 0, 0], ["Cu", "8f", 0.25, 0.25, 0.25], ["Ag", "8i", 0.3495, 0, 0], ["Ag", "8j", 0.2769, 0.5, 0]], "relaxed_in": "r²SCAN", "starting_structure": "a calculated one from the Alexandria database"}, "ground_state": {"method": "r²SCAN", "program": "our DFT code", "energy_above_hull_meV_per_atom": 51, "magnetic_order": "none"}, "run_times": {"this_property": ["Our DFT code, r²SCAN single point with Bader charges (13 atoms, 384 k-points): 75 s on 4 vCPUs (Intel Xeon)."]}}